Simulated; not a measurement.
{"formula": "Ca3BN2I3", "space_group": "R32", "property": "electric field gradients and quadrupole couplings", "method": {"name": "r²SCAN+rVV10", "program": "dft", "known_error": "In our tests on 74 crystals, 83 quadrupole couplings of various elements lay typically 10% from the measured ones, and within 25% four times in five, though small ones can be far off."}, "notes": ["The gradients are for atoms at rest. Vzz is the tensor's principal value of largest size. A coupling is the size of eQVzz/h, for the isotope's tabulated quadrupole moment Q (Stone, IAEA, INDC(NDS)-0833, 2021). A site's number counts its element's sites in the structure's order.", "Spin–orbit coupling is left out, which can move the gradients at and beside I. In our tests it moved some heavy elements' by next to nothing, and Bi's in Bi₂Se₃ by over half.", "The remaining notes are on the crystal's structure and ground state.", "The gap in r²SCAN+rVV10 is typically 20 to 30% too narrow, by our tests."], "caution": "Some of these results are doubtful; see the notes after them.", "values": {"sites": {"Ca1": {"Vzz_1e21_V_per_m2": 3.16, "asymmetry": 0.04, "isotope": "43Ca", "quadrupole_coupling_size_MHz": 3.12, "highest_NQR_line_MHz": 0.668}, "Ca2": {"Vzz_1e21_V_per_m2": 3.55, "asymmetry": 0.17, "isotope": "43Ca", "quadrupole_coupling_size_MHz": 3.5, "highest_NQR_line_MHz": 0.748}, "Ca3": {"Vzz_1e21_V_per_m2": -4.5, "asymmetry": 0.47, "isotope": "43Ca", "quadrupole_coupling_size_MHz": 4.44, "highest_NQR_line_MHz": 0.929}, "B1": {"Vzz_1e21_V_per_m2": -3.65, "asymmetry": 0.0, "isotope": "11B", "quadrupole_coupling_size_MHz": 3.59, "highest_NQR_line_MHz": 1.79}, "B2": {"Vzz_1e21_V_per_m2": -3.63, "asymmetry": 0.01, "isotope": "11B", "quadrupole_coupling_size_MHz": 3.57, "highest_NQR_line_MHz": 1.78}, "N1": {"Vzz_1e21_V_per_m2": -0.42, "asymmetry": 0.0, "isotope": "14N", "quadrupole_coupling_size_MHz": 0.21, "highest_NQR_line_MHz": 0.157}, "N2": {"Vzz_1e21_V_per_m2": -0.67, "asymmetry": 0.51, "isotope": "14N", "quadrupole_coupling_size_MHz": 0.333, "highest_NQR_line_MHz": 0.292}, "I1": {"Vzz_1e21_V_per_m2": 13.6, "asymmetry": 0.44, "Vzz_axis": "at 60° to its shortest bond (to Ca)", "isotope": "127I", "quadrupole_coupling_size_MHz": 226, "highest_NQR_line_MHz": 65.4}, "I2": {"Vzz_1e21_V_per_m2": -5.59, "asymmetry": 0.93, "Vzz_axis": "at 55° to its shortest bond (to Ca)", "isotope": "127I", "quadrupole_coupling_size_MHz": 93.1, "highest_NQR_line_MHz": 24.9}, "I3": {"Vzz_1e21_V_per_m2": 12.1, "asymmetry": 0.61, "Vzz_axis": "towards a neighbouring Ca", "isotope": "127I", "quadrupole_coupling_size_MHz": 202, "highest_NQR_line_MHz": 56.9}}}, "structure": {"cell": {"a": 16.615, "c": 12.334}, "sites": [["Ca", "9d", 0.5141, 0, 0], ["Ca", "9d", 0.7227, 0, 0], ["Ca", "18f", 0.0646, 0.9117, 0.6777], ["B", "3b", 0, 0, 0.5], ["B", "9e", 0.7644, 0, 0.5], ["N", "6c", 0, 0, 0.391], ["N", "18f", 0.0015, 0.7639, 0.3919], ["I", "9e", 0.2291, 0, 0.5], ["I", "9e", 0.4999, 0, 0.5], ["I", "18f", 0.084, 0.1791, 0.1477]], "relaxed_in": "r²SCAN+rVV10", "starting_structure": "a calculated one from the Materials Project"}, "ground_state": {"method": "r²SCAN+rVV10", "program": "dft", "energy_above_hull_meV_per_atom": 0, "magnetic_order": "none"}, "notes_on_the_results": {"notes": ["By Löwdin's projections, I1's p orbital along the axis of Vzz holds 1.78 electrons, and the two across it 1.83 each on average; I2's p orbital along the axis of Vzz holds 1.83 electrons, and the two across it 1.80 each on average; I3's p orbital along the axis of Vzz holds 1.77 electrons, and the two across it 1.83 each on average. These counts move charge from anions to cations, so they compare only between sites with like neighbours, and to about 0.03 electron. In our tests an imbalance of under 0.2 electron followed the gradient poorly.", "Where the asymmetry is near 1, Vzz's sign and axis say little."]}, "run_times": {"this_property": ["r²SCAN+rVV10 single point with electric field gradients (36 atoms, 54 k-points): 39 s on 16 vCPUs (AMD EPYC).", "r²SCAN+rVV10 single point (36 atoms, 54 k-points): 60 s on 16 vCPUs (AMD EPYC).", "Together these used 26 vCPU-minutes."]}}